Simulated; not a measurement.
{"formula": "Si", "space_group": "Fd-3m", "property": "point defect", "of": {"defect": "Al on Si's site"}, "method": {"name": "DD-RSH-CAM supercell at one k-point, with the atoms relaxed from where r²SCAN left them after a search in PBEsol, and corrected for its size, with r²SCAN's changes of energy in a larger supercell of 128 atoms", "program": "VASP 6.6.1, with our DFT code for the band gap and the permittivities, our DFT code for the step to the valence-band top, and pydefect 0.10.1 for the correction", "known_error": "Four deep acceptors' levels were 0.4 to 1.2 eV deeper than measured; those tests had no larger supercell and no relaxation in the hybrid. This method failed a later check on impurities in Si. It missed 2 of 9 measured levels, and we allowed at most a fifth. With each missed one put at a band edge, it was off by 11% of the gap on average, and a guess of mid-gap by 25%. That leaves out 24 more, which it hadn't settled or hadn't been run for. Any check of this hybrid's levels against measurement, here or in the notes, used r²SCAN's step from the supercell's highest filled level to the valence-band top. None was repeated with the hybrid's own step, which is used here. That step is calculated in our DFT code, and is taken to be the same in VASP."}, "notes": ["Charges from +1 to −1 were calculated, in a supercell of 54 atoms whose images lie 11.5 Å apart. There, at one mean-value k-point, away from Γ, VASP relaxed six defect structures with PBEsol, and then, with r²SCAN, the best at each charge that the defect held. A relaxation stops, often at its first step in the second functional, once it is predicted to gain under 4 meV more in the first or 8 meV in the second, and that gain is counted. One that runs out of steps may have up to 50 meV left. The size correction (after Kumagai and Oba) uses a static permittivity of 11.7.", "Only the nearest neighbours are listed, so longer bonds may be left out."], "caution": "Some of these results are doubtful; see the notes after them.", "structure": {"origin_choice": 2, "cell": {"a": 5.444}, "sites": [["Si", "8a", 0.125, 0.125, 0.125]], "relaxed_in": "r²SCAN", "starting_structure": "a measured one from the Crystallography Open Database"}, "values": {"host_band_gap_eV": 1.08, "stable_charges": [0, -1], "transition_levels": [{"charges": "0/-1", "above_valence_band_eV": null, "below_conduction_band_eV": null}]}, "ground_state": {"method": "r²SCAN", "program": "our DFT code", "energy_above_hull_meV_per_atom": 0, "magnetic_order": "none"}, "notes_on_the_results": {"notes": ["VASP then relaxed the perfect cell and two of the defect's structures in DD-RSH-CAM, on the same lattice. The perfect cell's atoms hardly moved. The valence-band top is the perfect cell's highest level, moved by DD-RSH-CAM's own step from its k-point to the true top, and the gap of 1.1 eV is DD-RSH-CAM's by our DFT code. The step from the perfect cell's highest filled level to the valence-band top is 0.21 eV, by two DD-RSH-CAM runs in our DFT code on r²SCAN's structures: the perfect supercell at its one k-point, and the crystal's own cell on a k-mesh. Having only one k-point shifts that level, usually downwards through the exact exchange, and counting the step from it cancels that error. DD-RSH-CAM's share of exact exchange falls from 100% at short range to 8% at long range, which is the inverse of the crystal's electronic permittivity, and is half way between at 0.4 Å.", "A carrier is widely spread in the hybrid. In so small a cell its exchange with itself and the size correction then make its level too deep, so that isn't settled. In our tests such acceptors came out 0.15 to 0.35 eV deeper than measured.", "With r²SCAN, VASP also relaxed the states that are stable or nearly so in a larger supercell, of 128 atoms whose images lie 15.4 Å apart, and corrected them likewise. That changed their energies by +0.01 eV at 0 and −0.03 eV at −1. DD-RSH-CAM wasn't run in that cell, and its energies at those charges are given the same changes.", "As the Fermi level rises through the gap, the defect's charge goes from 0 to −1. (0/−1) isn't settled, and came out 0.26 eV above the valence-band top and 0.83 eV below the conduction-band bottom. No positive state was found to be stable in the gap.", "Counting from the valence-band top, the study from r²SCAN's energies, in HSE06's gap of 1.1 eV, has (0/−1) at 0.14 eV. That puts (0/−1) 1.00 eV below HSE06's conduction-band bottom.", "At a charge of −1, it has 4 Si at 2.40 Å, where Si had 4 Si at 2.36 Å. At a charge of 0, with one unpaired electron and 46% of the atoms' spin on five Si and one Al, it has 4 Si at 2.40 to 2.44 Å, where Si had 4 Si at 2.36 Å.", "The defect's own relaxation in DD-RSH-CAM gained 0.00 eV at 0 and 0.00 eV at −1. At a charge of 0 a carrier has a wide orbital, which in so small a cell gains up to 0.16 eV too much by exchange with itself, so it may be bound that much less.", "The following capture's numbers are only for information, and aren't settled, since its level isn't. At a charge of 0 the defect can capture an electron from the conduction-band bottom, which frees 0.83 eV. The atoms then move, by 0.6 amu^½ Å in mass-weighted distance, and give 0.09 eV to phonons, so the emission peaks at 0.74 eV. By the forces that set off that motion, the phonons' mean energy is 54 meV, and so the Huang–Rhys factor is 1.6. That makes the band 0.16 eV wide at half its height in the cold, and 0.18 eV at 300 K. The two states' parabolas cross 1.5 eV up, which is the classical barrier to capture without light. Any error in DD-RSH-CAM's gap passes into these energies.", "The remaining notes are on the crystal's structure and ground state.", "At its size, the gap in r²SCAN is typically 20 to 40% too narrow, by our tests, and can be under half the real one."]}, "run_times": {"this_property": ["Our DFT code, r²SCAN DFPT permittivity and Born charges with their ground state (2 atoms, 7×7×7 k-mesh, 12×12×12 k-mesh for the density and further k-points of its own for the field's response): 10 s on 4 vCPUs (Intel Xeon).", "Our DFT code, RPA@r²SCAN dielectric matrix at one q-point with its ground state (2 atoms, 2×2×2 k-mesh, 362 empty bands, 150 eV screening cutoff): 2 s on 4 vCPUs (Intel Xeon).", "Our DFT code, DD-RSH-CAM single point (2 atoms, 7×7×7 k-mesh): 3 s on 16 vCPUs (Intel Xeon).", "Our DFT code, DD-RSH-CAM's screened stand-in single point with band energies (2 atoms, 7×7×7 k-mesh, bands at 3 k-points): 5 s on 16 vCPUs (Intel Xeon).", "Our DFT code, r²SCAN single point (2 atoms, 6×6×6 k-mesh): 5 s on 4 vCPUs (Intel Xeon).", "Our DFT code, HSE06 single point with band energies (2 atoms, 7×7×7 k-mesh, bands at 3 k-points): 4 s on 16 vCPUs (Intel Xeon).", "Our DFT code, r²SCAN single point with band energies (2 atoms, 432 k-points, bands at 4 k-points): 5 s on 4 vCPUs (Intel Xeon).", "Our DFT code, r²SCAN DFPT Γ-point phonons, permittivity and Born charges with their ground state (2 atoms, 7×7×7 k-mesh, 12×12×12 k-mesh for the density and further k-points of its own for the field's response): 14 s on 4 vCPUs (Intel Xeon).", "pydefect, finite-size charge corrections, 9 runs: 2 to 4 s each on 4 vCPUs (AMD EPYC), summing to 24 s.", "Our DFT code, DD-RSH-CAM single point of the perfect supercell for the step to the valence-band top (54 atoms, 1 k-point): 23 s on 16 vCPUs (Intel Xeon).", "Our DFT code, DD-RSH-CAM single point with band edges for the step to the valence-band top (2 atoms, 576 k-points): 33 s on 16 vCPUs (Intel Xeon).", "Its runs, timed or not, include those on the perfect crystal, and the semilocal search for the defect's structures."]}}